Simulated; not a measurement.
{"formula": "CdSe2", "space_group": "Pa-3", "property": "spin–orbit splittings at the band edges", "method": {"name": "r²SCAN with spin–orbit coupling", "program": "dft", "known_error": "In our tests on 11 semiconductors with no atom heavier than tellurium, r²SCAN's split-off energies were typically 5% under the measured ones (in Carrier and Wei, arXiv:cond-mat/0403409), while its gaps are usually too narrow, and its spin splittings have had only one test against measurement (Sakano et al., arXiv:1205.3005)."}, "notes": ["The bands, and so the gap, were made self-consistent with spin–orbit coupling, with no atom moved.", "The crystal has an inversion, which with time reversal keeps every level twofold, so no band's spins are split.", "Coordinates of k are in the reciprocal axes of the conventional cell."], "caution": "The crystal's structure or ground state is in some doubt; see the notes after the results.", "structure": {"cell": {"a": 6.639}, "sites": [["Cd", "4a", 0, 0, 0], ["Se", "8c", 0.397, 0.397, 0.397]], "relaxed_in": "r²SCAN+rVV10", "starting_structure": "a calculated one from the Materials Project"}, "values": {"r²SCAN_gap_without_the_coupling_eV": 1.03, "r²SCAN_gap_with_the_coupling_eV": 1.02, "valence_top_at": "Γ", "conduction_bottom_at": "near k = (0.19, 0.19, 0.19)", "valence_spin_splitting_meV": 0, "valence_spin_splitting_coefficient_α_eV_Å": 0, "conduction_spin_splitting_meV": 0, "conduction_spin_splitting_coefficient_α_eV_Å": 0}, "ground_state": {"method": "r²SCAN+rVV10", "program": "dft", "energy_above_hull_meV_per_atom": 18, "magnetic_order": "none"}, "notes_on_the_results": {"notes": ["Without the coupling, neither edge is a threefold level that lies clear of the other bands, so no split-off energy is given.", "The remaining notes are on the crystal's structure and ground state.", "At its size, the gap in r²SCAN+rVV10 is typically 20 to 40% too narrow, by our tests, and can be under half the real one."]}, "run_times": {"this_property": ["r²SCAN single point, 2 runs (12 atoms): 5 s (32 k-points) and 9 s (128 k-points) on 4 vCPUs.", "r²SCAN single point with band energies, 2 runs (12 atoms, 32 k-points): 7 s (bands at 22 k-points) and 14 s (bands at 33 k-points) on 4 vCPUs.", "r²SCAN+SOC single point with band energies (12 atoms, 32 k-points, with a search for the band edges over many further k-points): 17 s on 16 vCPUs (AMD EPYC).", "Together these used 6.9 vCPU-minutes."]}}